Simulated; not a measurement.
{"formula": "RbMnF3", "space_group": "Pm-3m", "property": "an insulator's onset of absorption, refractive index and limiting solar efficiency", "method": {"name": "an absorption spectrum, starting from the crystal as relaxed in r²SCAN+U (U = 1.7 eV on Mn)", "program": "dft", "settings": {"gap": "own", "wavelength": 589, "thickness": 500}, "run_in": "r²SCAN+U", "by_quantity": ["optical gap: r²SCAN+U with independent particles and r²SCAN+U's gap, where absorption reaches 1 per μm; by direct transitions alone, 1.35 eV above the indirect gap", "birefringence: r²SCAN+U with independent particles and r²SCAN+U's gap, at 589 nm; in size", "birefringence: r²SCAN+U with independent particles and r²SCAN+U's gap, at long wavelengths; in size", "electronic permittivity: r²SCAN+U with independent particles and r²SCAN+U's gap", "refractive index: r²SCAN+U with independent particles and r²SCAN+U's gap, at 589 nm", "refractive index: r²SCAN+U with independent particles and r²SCAN+U's gap, at long wavelengths"], "in_general": "Direct transitions are summed as independent particles, usually on r²SCAN's bands, and all are moved by one shift, to the chosen method's least direct gap. Excitons, local fields, phonons and spin–orbit coupling are left out. Abbe numbers are typically a quarter too high, and absorption near the edge is often only half the measured. The DFT code gives the shifted dielectric function and the gap's transitions, from few k-points, since it interpolates by k·p theory. Our own scripts work out the absorption, indices, Kane energy and a film's limiting efficiency under NREL's ASTM G173 spectrum."}, "notes": ["In a magnet one shift for all transitions is crude, and those within an ion's own shell, which colour many such crystals, are missing."], "values": {"photon_energy_at_which_absorption_reaches_1_per_μm_in_eV": "5.81 (by direct transitions alone, 1.35 eV above the indirect gap)", "height_of_the_onset_of_absorption_above_the_band_gap_in_eV": 1.35, "Kane_energy_of_the_transition_across_the_least_direct_gap_in_eV": 0.0, "spread_of_the_onset_of_absorption_between_polarisations_in_eV": 0, "absorption_coefficient_at_589_nm_in_per_μm": 0, "limiting_solar_efficiency_of_a_film_500_nm_thick_in_%": 0, "refractive_index_at_589_nm": 1.55, "refractive_index_at_589_nm_if_that_lies_below_the_direct_gap": 1.55, "long-wave_refractive_index_by_independent_particles": 1.54, "electronic_permittivity_by_independent_particles": 2.36, "birefringence_at_589_nm": 0, "birefringence_at_589_nm_if_that_lies_below_the_direct_gap": 0, "long-wave_birefringence_by_independent_particles": 0, "Abbe_number": 60.6}, "structure": {"cell": {"a": 4.244}, "sites": [["Rb", "1a", 0, 0, 0], ["Mn", "1b", 0.5, 0.5, 0.5], ["F", "3c", 0, 0.5, 0.5]], "relaxed_in": "r²SCAN+U (U = 1.7 eV on Mn)", "starting_structure": "a calculated one from the Materials Project"}, "notes_on_the_results": {"notes": ["Optical spectrum by independent particles, in the DFT code with r²SCAN+U, without excitons, local fields, phonons or spin–orbit coupling. The least direct gap is the same as in r²SCAN+U, 4.53 eV. The band gap in r²SCAN+U is 4.45 eV, and without phonons nothing is absorbed between the two.", "The transition across r²SCAN+U's least direct gap is forbidden or nearly so: its Kane energy 2|p|²/m is under 0.01 eV. The first one at that point whose mean Kane energy is 1 eV or more lies 2.98 eV higher.", "Averaged over polarisations, absorption reaches 1 per μm (10⁴ cm⁻¹) at 5.81 eV, which is 1.35 eV above the band gap of 4.45 eV, and 10 per μm at 6.78 eV. At 589 nm (2.10 eV) there is none. Direct absorption that is under 1 per μm, but can still matter in a thick piece, begins at the least direct gap of 4.53 eV.", "Up to 12 eV, the mean ε₂ has peaks of 0.20 at 5.9 eV, 2.1 at 6.9 eV, 2.2 at 9.2 eV and 1.8 at 10.8 eV.", "With the ions held, the mean permittivity is 2.36 in the static limit, for a long-wave index of 1.54. At 589 nm the refractive index is 1.55. The index rises by 0.0091 from 656 to 486 nm, for an Abbe number of 60.6.", "So wide a gap takes little sunlight: a film 500 nm thick would have a limiting efficiency of 0.0%."]}, "run_times": {"this_calculation": ["r²SCAN+U single point with independent-particle optics, 2 runs (10 atoms, 6×6×6 k-mesh, spin-polarised): 22 s (1 k-point for the optics, 31 empty bands) and 94 s (43 empty bands) on 4 vCPUs."]}}